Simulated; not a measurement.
{"material": "amorphous Nb₄₄Ti₃₈W₁₁Si₇ oxide", "nominal_atomic_percent": {"Nb": 13.21, "O": 69.97, "Si": 2.1, "Ti": 11.41, "W": 3.3}, "how_its_cells_were_made": "The learned potential PET-MAD-S 1.6 cooled 6 melts of about 100 atoms (starting temperature 3300 to 3800 K) at 72 to 84 K/ps, with its pressure corrected to DFT's, to 45% of their starting temperature, and then to 300 K in a few ps. VASP, in r²SCAN+rVV10 without spin, then relaxed each glass's atoms and volume at 0 K. Springs kept the hot anions from pairing. So fast a quench leaves more disorder than a real glass has, and the composition may really crystallise or unmix.", "cell": "Number 2 of 6. One cell's values scatter about the glass's.", "atoms_in_the_cell": {"Nb": 12, "O": 68, "Si": 2, "Ti": 11, "W": 4}, "structure": {"method": "A learned potential's quench, last relaxed in r²SCAN+rVV10 by our DFT code.", "cubic_cell_side_angstrom": 10.905, "positions_angstrom": {"Nb": [[2.22, 3.02, 0.63], [10.57, 9.87, 9.37], [10.49, 9.34, 4.17], [8.27, 5.05, 2.08], [6.93, 0.9, 2.87], [10.7, 2.17, 8.91], [4.76, 8.33, 0.53], [10.9, 2.57, 3.65], [8.52, 8.74, 6.7], [2.73, 8.61, 8.54], [0.88, 6.36, 2.65], [6.62, 6.39, 5.49]], "O": [[8.3, 6.64, 6.74], [2.8, 6.73, 8.57], [0.18, 9.95, 0.34], [6.94, 8.54, 7.93], [4.85, 6.5, 10.38], [9.43, 3.68, 3.36], [3.19, 0.54, 5.72], [8.01, 5.76, 4.27], [6.28, 0.3, 9.88], [6.41, 4.34, 5.75], [8.23, 0.78, 1.58], [5.68, 1.88, 1.85], [5.42, 10.03, 5.75], [4.5, 10.24, 0.54], [3.55, 9.24, 4.26], [6.24, 3.52, 8.5], [4.5, 2.71, 6.47], [0.34, 0.23, 8.23], [3.66, 4.35, 8.5], [7.57, 6.64, 1.34], [7.87, 1.78, 4.38], [8.77, 9.24, 10.18], [9.76, 0.89, 10.19], [4.67, 0.56, 7.99], [5.21, 1.36, 4.28], [0.12, 1.38, 2.18], [8.31, 10.56, 7.75], [4.14, 3.94, 3.95], [9.86, 8.55, 7.89], [7.06, 8.25, 5.17], [3.35, 4.52, 0.49], [4.62, 8.75, 8.99], [9.71, 9.92, 2.67], [5.03, 8.07, 2.3], [2.54, 9.06, 6.72], [2.79, 4.95, 6.1], [3.93, 1.95, 10.45], [1.59, 3.36, 4.3], [5.1, 6.89, 4.6], [1.3, 2.08, 10.24], [2.43, 5.75, 3.52], [9.84, 7.83, 5.27], [1.11, 10.22, 4.78], [6.53, 8.48, 10.52], [6.43, 10.09, 3.21], [1.01, 8.57, 9.25], [9.36, 2.05, 7.5], [0.03, 5.66, 4.44], [2.79, 10.48, 9.44], [1.14, 3.16, 7.72], [6.82, 1.33, 6.5], [2.98, 7.96, 0.05], [9.11, 10.19, 5.45], [0.73, 8.09, 3.21], [9.17, 4.19, 5.91], [10.16, 3.77, 9.6], [2.87, 2.03, 2.11], [10.3, 1.59, 5.02], [6.94, 3.91, 2.96], [7.4, 6.36, 9.42], [10.03, 5.94, 2.06], [5.55, 6.11, 7.3], [9.88, 6.61, 10.4], [0.76, 3.92, 1.44], [1.36, 6.34, 0.84], [0.21, 5.77, 7.16], [8.85, 4.18, 0.65], [1.38, 5.0, 9.72]], "Si": [[2.62, 9.99, 5.36], [2.74, 4.52, 4.54]], "Ti": [[8.22, 7.33, 10.66], [1.85, 4.74, 7.79], [7.74, 3.68, 4.6], [10.02, 0.29, 1.12], [5.32, 8.75, 4.11], [7.3, 9.91, 9.22], [5.84, 7.14, 8.92], [2.83, 6.07, 10.46], [10.65, 5.07, 0.01], [8.66, 1.02, 6.26], [4.4, 2.4, 3.03]], "W": [[9.89, 5.84, 5.88], [5.05, 0.8, 6.22], [4.35, 0.37, 9.89], [5.1, 4.13, 7.41]]}}, "density": {"method": "The volume that VASP's r²SCAN+rVV10 gave after the learned potential's quench.", "known_error": "It was 4% from the measured density (root mean square) in 45 oxide glasses and dense films.", "g_per_cm3": 4.51}, "thermal_conductivity": {"method": "Calculated by the harmonic theory of Allen and Feldman, in r²SCAN+rVV10 without spin, by our plane-wave PAW DFT code. That relaxed the cell's atoms again at its volume, to 0.003 eV/Å, and found its force constants by perturbation theory, at 500 eV and Γ. They were interpolated to 4×4×4 wavevectors, with the long-ranged forces of the Born charges. A mode's diffusivity sums its couplings to the others by the heat flux, and we gave that sum's delta function a Gaussian's standard deviation of 1.2 meV, which is four spacings of the lower half of the modes. The modes have Bose–Einstein statistics, and the structure is frozen at every temperature. Anharmonicity, the long free paths of sound waves, any electrons' heat and a film's interfaces are left out.", "known_error": "It usually reads low, and it failed its check on films. For about 55 bulk oxide glasses at room temperature, it gave a median 0.8 of the measured value, and 0.65 to 1.1 for eight in ten. About a quarter of those were measured as diffusivities, which we multiplied by our own heat capacities. For 19 oxide and nitride films the median was 0.8 too, but that range was 0.5 to 1.6, and it predicted the changes between one laboratory's films no better than assuming none. In–Zn and In–Ga–Zn oxides read 0.45 to 0.75, and no oxide of Hf or Zr could be checked. Other temperatures are nearly unchecked, and the cold values can be much lower still, as Si₃N₄'s was at 100 K.", "cautions": ["Some of these results are doubtful; see the notes after them."], "at_300_k_w_per_m_k": 0.763, "along_x_y_and_z_at_300_k_w_per_m_k": [0.823, 0.687, 0.779], "by_temperature_w_per_m_k": {"100 K": 0.377, "150 K": 0.522, "200 K": 0.627, "250 K": 0.705, "300 K": 0.763, "400 K": 0.839, "500 K": 0.883, "600 K": 0.911}, "notes_on_the_results": {"cautions": ["In this cell, some interpolated modes away from Γ are imaginary, and are left out."]}}, "dielectric_response": {"method": "Perturbation theory in r²SCAN+rVV10 by our DFT code, on a shifted 2×2×2 mesh, with the ions' part from the harmonic modes at Γ. One soft mode can dominate that part in a cell.", "known_error": "These weren't themselves checked against measurements. In 356 oxide cells both constants were a median 2% above those of a method in VASP, whose static constant erred by about 25% against measured oxides. That one was 1.6 to 1.8 times too high for five of nine films with much La or Zr, and only 0.4 to 0.6 of the four highest measured constants, those of Nb₂O₅, SrTa₂O₆, LaLuO₃ and a bismuth borate.", "electronic_dielectric_constant": 4.57, "static_dielectric_constant": 22.0, "mean_born_charges_e": {"Nb": 5.96, "O": -2.4, "Si": 4.42, "Ti": 5.22, "W": 6.32}}, "run_times": ["r²SCAN+rVV10 relaxation, perturbation theory with a field and Allen–Feldman sums in our DFT code (97 atoms): 581 s on 16 vCPUs (AMD EPYC)."]}